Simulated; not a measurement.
{"formula": "WMo2Te2Se4", "space_group": "P3m1", "property": "Seebeck coefficient against doping and temperature", "of": {"carriers": "electrons"}, "method": {"name": "Boltzmann equation at a constant relaxation time, on r²SCAN's bands with spin–orbit coupling and without rVV10", "program": "The DFT code and BoltzTraP2 26.3.1", "known_error": "In our tests on 18 doped crystals with gaps under 1 eV in r²SCAN, it missed 76 measured coefficients by 24 μV/K in the median, and nine in ten by under 100. Our checks add no k-points between the lines that a note describes, so a value can occasionally be off by several times what they show, above all where many bands cross near an edge, as in a supercell."}, "notes": ["The undoped values hang on the gap, and the coefficient above all on the assumption that electrons and holes have the same relaxation time. At 300 K they hold only for a perfect crystal, since a real one's defects can outnumber so few carriers.", "Each mass is that of one parabolic band with as many electrons and the same conductivity or Seebeck coefficient. Those are of the electrons alone, and count the undoped crystal's own among them.", "While one sign of carrier conducts, the coefficient depends on how the relaxation time changes with energy, and not on its length. The second set of values has scattering in proportion to the density of states, which in doped crystals missed measurements by more, nearly always falling short, and sometimes had the wrong sign.", "Doping only moves the Fermi level in the static crystal's bands, which is crude at 10²¹ per cm³. Phonon drag and polarons are left out, and whether the crystal can be so doped or so heated isn't calculated.", "The remaining notes are on the crystal's structure and ground state.", "Without spin–orbit coupling, a narrow gap in r²SCAN+rVV10 of a compound of Sb, Te, Hg or Tl can be too wide as well as too narrow."], "caution": "Some of these results are doubtful; see the notes after them.", "values": {"net_doping_per_cm3": [1e+18, 1e+19, 1e+20, 1e+21], "seebeck_coefficient_microvolt_per_K": {"300 K": [-497, -300, -114, -58], "600 K": [-392, -374, -188, -88], "900 K": [-164, -284, -249, -116]}, "seebeck_coefficient_with_scattering_by_density_of_states_microvolt_per_K": {"300 K": [-467, -272, -100, 13], "600 K": [-466, -340, -147, 12], "900 K": [-295, -311, -183, -12]}, "seebeck_coefficient_by_axis_microvolt_per_K": {"a": {"300 K": [-497, -300, -114, -56], "600 K": [-390, -373, -186, -86], "900 K": [-160, -280, -246, -112]}, "c": {"300 K": [null, null, null, -90], "600 K": [-909, -748, -517, -154], "900 K": [-662, -634, -463, -202]}}, "conductivity_over_relaxation_time_1e18_per_ohm_m_s": {"300 K": [0.038, 0.38, 3.5, 27], "600 K": [0.053, 0.34, 3.2, 24], "900 K": [0.36, 0.49, 2.8, 21]}, "conductivity_over_relaxation_time_by_axis_1e18_per_ohm_m_s": {"a": {"300 K": [0.057, 0.57, 5.3, 38], "600 K": [0.079, 0.51, 4.8, 35], "900 K": [0.53, 0.72, 4.2, 30]}, "c": {"300 K": [null, null, 0.0013, 3.7], "600 K": [0.00041, 0.0031, 0.046, 2.9], "900 K": [0.0096, 0.016, 0.13, 2.6]}}, "undoped_seebeck_coefficient_microvolt_per_K": {"300 K": -244, "600 K": -163, "900 K": -144}, "undoped_seebeck_coefficient_with_scattering_by_density_of_states_microvolt_per_K": {"300 K": -674, "600 K": -410, "900 K": -290}, "undoped_seebeck_coefficient_by_axis_microvolt_per_K": {"a": {"300 K": -244, "600 K": -162, "900 K": -140}, "c": {"300 K": null, "600 K": -927, "900 K": -664}}, "undoped_conductivity_over_relaxation_time_1e18_per_ohm_m_s": {"300 K": 6.8e-05, "600 K": 0.036, "900 K": 0.35}, "undoped_conductivity_over_relaxation_time_by_axis_1e18_per_ohm_m_s": {"a": {"300 K": 0.0001, "600 K": 0.054, "900 K": 0.52}, "c": {"300 K": 1.2e-08, "600 K": 0.00022, "900 K": 0.009}}, "undoped_carriers_of_each_sign_per_cm3": {"300 K": 1100000000000000.0, "600 K": 7.1e+17, "900 K": 8.2e+18}, "fermi_level_above_the_conduction_band_bottom_eV": {"300 K": [-0.09, -0.03, 0.06, 0.3], "600 K": [-0.22, -0.11, 0.03, 0.28], "900 K": [-0.23, -0.19, -0.03, 0.24]}, "conductivity_mass_in_electron_masses": {"300 K": [0.74, 0.74, 0.79, 1.1], "600 K": [0.83, 0.83, 0.87, 1.2], "900 K": [0.96, 0.96, 1.0, 1.3]}, "seebeck_mass_in_electron_masses": {"300 K": [1.0, 1.0, 0.91, 2.0], "600 K": [0.94, 0.94, 0.93, 1.6], "900 K": [1.0, 1.0, 1.1, 1.4]}, "highest_power_factor_over_relaxation_time_1e10_W_per_m_K2_s": {"300 K": 8.8, "600 K": 19, "900 K": 28}, "doping_at_that_power_factor_per_cm3": {"300 K": 1e+21, "600 K": 1e+21, "900 K": 9e+20}, "seebeck_coefficient_at_that_power_factor_microvolt_per_K": {"300 K": -58, "600 K": -88, "900 K": -120}, "with_a_coefficient_of_at_least_100_microvolt_per_K": {"highest_power_factor_over_relaxation_time_1e10_W_per_m_K2_s": {"300 K": 5.2, "600 K": 16}, "doping_at_that_power_factor_per_cm3": {"300 K": 5e+19, "600 K": 6e+20}, "seebeck_coefficient_at_that_power_factor_microvolt_per_K": {"300 K": -164, "600 K": -101}}, "gap_of_these_bands_eV": 0.56}, "structure": {"cell": {"a": 3.375, "c": 20.874}, "sites": [["W", "1a", 0, 0, 0], ["Mo", "1a", 0, 0, 0.3411], ["Mo", "1b", "1/3", "2/3", 0.67], ["Te", "1a", 0, 0, 0.5809], ["Te", "1a", 0, 0, 0.759], ["Se", "1b", "1/3", "2/3", 0.0785], ["Se", "1b", "1/3", "2/3", 0.2628], ["Se", "1b", "1/3", "2/3", 0.4194], ["Se", "1b", "1/3", "2/3", 0.9214]], "relaxed_in": "r²SCAN+rVV10", "starting_structure": "a calculated one from the Alexandria database"}, "ground_state": {"method": "r²SCAN+rVV10", "program": "dft", "energy_above_hull_meV_per_atom": 39, "magnetic_order": "none"}, "notes_on_the_results": {"notes": ["The undoped crystal's own electrons and holes change the coefficient by 10 μV/K or more up to 10¹⁸ per cm³ at 600 K and up to 10¹⁹ at 900 K, and the second set's often at heavier doping and lower temperature too. Those values hang on the gap, and on giving electrons and holes the same relaxation time. r²SCAN usually makes a gap too narrow. HSE06 gives these bands a gap of 0.69 eV.", "The bands have a gap of 0.56 eV, against a gap of 0.62 eV without spin–orbit coupling.", "The sums count the calculated bands' states within 1.2 eV of the band edges, with BoltzTraP2's limit on the Fermi function's argument (fd._FD_XMAX) set to 60. For the second set, our script finds the mean squared velocity at each energy in bins of 0.005 meV, on up to eight randomly shifted k-meshes.", "BoltzTraP2 interpolated the bands from 440 k-points that symmetry leaves distinct, and misses further points near the edges by about 3 meV. The crystal's lattice planes lie up to 20.9 Å apart, so each k-point near a band edge was put on a line of 16 across the zone, at right angles to those planes. As a check, the sums were repeated with lines of half as many, and with a Fourier series that is smoother from one line to the next, each time with other random shifts. That changes the given tables of Seebeck coefficients and conductivities by 5% or less, with a coefficient's size taken as at least 86 μV/K and at most 500. Any that it changes by over 5%, or doesn't give, is null, as is an axis's coefficient wherever its conductivity is. So is any mass or power factor that rests on one, or itself changes by over 10%, or whose best doping isn't settled.", "The values without an axis are for grains of all orientations side by side. It can conduct under 5% as well along c as it does at best, so the coefficient there is of little use, and a few carriers of the other sign can set it.", "The highest power factor is sought among the dopings of 10¹⁷ to 10²¹ per cm³ that give the coefficient the carriers' own sign, and leave the Fermi level within 0.5 eV of the gap. At 300 and 600 K it is still rising at one of those limits. At 300 and 600 K its coefficient is under 100 μV/K in size, so the carriers' own conduction of heat would leave a poor thermoelectric."]}, "run_times": {"this_property": ["r²SCAN single point, 2 runs (9 atoms): 13 s (98 k-points) and 21 s (242 k-points) on 4 vCPUs (AMD EPYC).", "r²SCAN single point with band energies, 2 runs (9 atoms, 144 k-points): 22 s (bands at 25 k-points) and 40 s (bands at 102 k-points) on 4 vCPUs (AMD EPYC).", "r²SCAN+SOC single point with band energies, 3 runs (9 atoms, 144 k-points): from 28 s (bands at 74 k-points) to 34 s (bands at 32 k-points) on 16 vCPUs, summing to 91 s.", "r²SCAN+SOC single point with band energies, 2 runs (9 atoms, 144 k-points, bands at 163 k-points): 5.2 to 5.8 min each on 4 vCPUs (Intel Xeon).", "BoltzTraP2, band interpolation and Boltzmann transport, 3 runs (9 atoms, 20 bands): from 25 s (224 irreducible k-points) to 61 s (440 irreducible k-points) on 4 vCPUs (AMD EPYC), summing to 2.4 min.", "Together these used 84 vCPU-minutes."]}}